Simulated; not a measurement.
{"formula": "CaMg2As2", "space_group": "P-3m1", "property": "point defect", "of": {"defect": "Pr on Ca's site"}, "method": {"name": "HSE06 supercell at one k-point, with the atoms held where r²SCAN left them after a search in PBEsol, and corrected for its size, with the 4f electrons of Pr held in the core, as many as Pr³⁺ has", "program": "VASP 6.6.1, with our DFT code for the band gap and the permittivities, and pydefect 0.10.1 for the correction", "known_error": "This sort of defect wasn't checked systematically, but donors' levels deeper than 0.1 eV were 0.3 eV from measured ones on average, and anion vacancies' 0.5 eV; any level at which the 4f shell of Pr gains or loses an electron is missing, and so is any charge that needs one."}, "notes": ["Charges from +1 to −1 were calculated, in a supercell of 50 atoms whose images lie 10.4 Å apart. There, at one mean-value k-point, away from Γ, VASP relaxed nine defect structures with PBEsol, and then, with r²SCAN, the best at each charge that the defect held. A relaxation stops, often at its first step in the second functional, once it is predicted to gain under 4 meV more in the first or 8 meV in the second, and that gain is counted. One that runs out of steps may have up to 50 meV left. The size correction (after Kumagai and Oba) uses a static permittivity of 13.2 to 15.6 by axis.", "Only the nearest neighbours are listed, so longer bonds may be left out.", "The remaining notes are on the crystal's structure and ground state.", "The gap in r²SCAN is typically 20 to 30% too narrow, by our tests."], "caution": "Some of these results are doubtful; see the notes after them.", "structure": {"cell": {"a": 4.347, "c": 7.117}, "sites": [["Ca", "1a", 0, 0, 0], ["Mg", "2d", "1/3", "2/3", 0.3662], ["As", "2d", "1/3", "2/3", 0.7492]], "relaxed_in": "r²SCAN", "starting_structure": "a measured one from the Crystallography Open Database"}, "values": {"host_band_gap_eV": 1.91, "stable_charges": [1, 0], "transition_levels": [{"charges": "+1/0", "above_valence_band_eV": null, "below_conduction_band_eV": null}]}, "ground_state": {"method": "r²SCAN", "program": "our DFT code", "energy_above_hull_meV_per_atom": 0, "magnetic_order": "none"}, "notes_on_the_results": {"notes": ["VASP then ran HSE06 on two of the defect's structures and on the perfect cell, with the atoms held. Those are the states that were stable in r²SCAN or might become so, and the hybrid hasn't tested any other charge. The valence-band top is the perfect cell's highest level, moved by r²SCAN's step from its k-point to the true top, and the gap of 1.9 eV is HSE06's by our DFT code.", "A carrier is widely spread in the hybrid. In so small a cell its exchange with itself and the size correction then make its level too deep, so that isn't settled.", "As the Fermi level rises through the gap, the defect's charge goes from +1 to 0. (+1/0) isn't settled, and came out 1.55 eV above the valence-band top and 0.35 eV below the conduction-band bottom. No negative state was found to be stable in the gap.", "Counting from the valence-band top, the study from r²SCAN's energies, in the same gap, has (+1/0) at 1.61 eV.", "At a charge of +1, it has 6 As at 3.07 Å and 6 Mg at 3.65 Å, where Ca had 6 As at 3.08 Å and 6 Mg at 3.62 Å. At a charge of 0, with one unpaired electron and 43% of the atoms' spin on one Pr, it has 6 As at 3.08 Å and 6 Mg at 3.64 Å, where Ca had 6 As at 3.08 Å and 6 Mg at 3.62 Å.", "At a charge of 0 a carrier has a wide orbital, which in so small a cell gains up to 0.11 eV too much by exchange with itself, so it may be bound that much less.", "The 4f electrons of Pr are held in the core, so any band edge, level or trapping that they would bring is left out. At a charge of −1 the extra electrons spread widely from each of the search's usual starting structures that settled in PBEsol, whose conduction band lies too low. So three distorted starting structures were relaxed again at a k-point where that band lies 0.43 eV higher. None gave a settled structure with those electrons localised in the gap. A DX centre isn't ruled out."]}, "run_times": {"this_property": ["Our DFT code, r²SCAN single point (5 atoms, 108 k-points): 4 s on 4 vCPUs (AMD EPYC).", "Our DFT code, HSE06 single point with band energies (5 atoms, 108 k-points, bands at 2 k-points): 23 s on 16 vCPUs (AMD EPYC).", "Our DFT code, r²SCAN single point with band energies (5 atoms, 196 k-points, bands at 4 k-points): 5 s on 4 vCPUs (AMD EPYC).", "Our DFT code, r²SCAN DFPT Γ-point phonons, permittivity and Born charges with their ground state (5 atoms, 144 k-points, 405-point k-mesh for the density and further k-points of its own for the field's response): 19 s on 16 vCPUs (AMD EPYC).", "pydefect, finite-size charge corrections, 10 runs: 2 s each on 4 vCPUs, summing to 20 s.", "Its runs, timed or not, include those on the perfect crystal, and the semilocal search for the defect's structures."]}}